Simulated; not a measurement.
{"formula": "Ba2CuGe2Si", "space_group": "Fmmm", "property": "orbital make-up of the electronic states", "method": {"name": "r²SCAN, with Löwdin's projections of the states", "program": "our DFT code", "known_error": "In our tests on 61 crystals, our DFT code and VASP agreed within 0.05 eV on a centre and 1 point on a share nine times in ten, but another choice of orbitals often changes a share by 10 to 60% of itself, and typically moves a centre by 0.1 eV, or by 0.3 for an early metal's d and 0.7 for a metal's p."}, "notes": ["Our DFT code projects the states on free atoms' orbitals, made orthogonal by Löwdin's method, and our own script averages over energy, so counts and shares are approximate.", "A shell's centre is the mean energy of the middle 80% of its filled states, over all its element's atoms, and its marks are the means around their 10% and 90% points. Its count includes its share of the bonds, so a formally empty shell has one too.", "Energies are from the Fermi level, and states are counted down to −12 eV, or −17 for Ba 5p, Ge 4s, Ge 4p and Si 3p. A shell may have gaps between its marks, so its centre is a mean and needn't be a level. Weight in a distant band can pull a mark far out, and the centre too.", "Densities of states are of both spins, and are converged to about 5%, except beside narrow peaks and in dips. Those at the Fermi level are averaged over about 0.1 eV, so beside a steep edge they take in its tail.", "The rest of the states lies in shells that aren't named, such as most elements' outer s, or in no orbital, as between the atoms. Most metals' empty p shells aren't projected on, so their neighbours' counts and shares take in part of that weight.", "The empty d shell of Ba is projected on for the shares, and not for the counts.", "The d shell of Ba is wide enough to take in part of the neighbours' states, so its weight at the Fermi level can be too high.", "These states are calculated without spin–orbit coupling, which would split Ba 5p."], "values": {"filled_shells": {"Ba 5p": {"electrons_per_atom": 6.0, "centre_eV": -13.65, "lower_mark_eV": -14.0, "upper_mark_eV": -13.0}, "Cu 3d": {"electrons_per_atom": 9.8, "centre_eV": -3.07, "lower_mark_eV": -3.6, "upper_mark_eV": -2.3}, "Ge 4s": {"electrons_per_atom": 1.5, "centre_eV": -8.45, "lower_mark_eV": -10.4, "upper_mark_eV": -4.1}, "Ge 4p": {"electrons_per_atom": 3.5, "centre_eV": -2.44, "lower_mark_eV": -7.0, "upper_mark_eV": -0.6}, "Si 3p": {"electrons_per_atom": 3.4, "centre_eV": -2.53, "lower_mark_eV": -7.2, "upper_mark_eV": -0.6}}, "states_at_the_fermi_level_per_eV_per_atom": 0.15, "mean_states_per_eV_per_atom_in_ranges_from_the_fermi_level": {"−1.5 to 0 eV": 0.53, "−0.3 to 0 eV": 0.27, "0 to 0.3 eV": 0.22, "0 to 1.5 eV": 0.35}, "shares_at_the_fermi_level_percent": {"Ba 5d": 40, "Ge 4p": 39, "Si 3p": 9, "Cu 3d": 3, "Ge 4s": 1, "the rest": 8}, "states_at_the_fermi_level_per_eV_per_atom_of_its_element": {"Ba 5d": 0.18, "Cu 3d": 0.029, "Ge 4s": 0.003, "Ge 4p": 0.18, "Si 3p": 0.085}}, "structure": {"cell": {"a": 8.505, "b": 10.029, "c": 14.743}, "sites": [["Ba", "8f", 0.25, 0.25, 0.25], ["Ba", "8h", 0, 0.2442, 0], ["Cu", "8i", 0, 0, 0.3282], ["Ge", "16n", 0.2466, 0, 0.4142], ["Si", "8i", 0, 0, 0.1677]], "relaxed_in": "r²SCAN", "starting_structure": "a calculated one from the Open Quantum Materials Database"}, "ground_state": {"method": "r²SCAN", "program": "our DFT code", "energy_above_hull_meV_per_atom": 3, "magnetic_order": "none"}, "notes_on_the_results": {"notes": ["Within 1.5 eV of the Fermi level the density of states, per eV and atom and averaged over about 0.1 eV, is highest (1.12) at −1.45 eV. It stays above half of that from −2.18 to −1.23 eV, which reaches beyond those 1.5 eV. Within 1.5 eV of the Fermi level it is lowest (0.15) at −0.05 eV."]}, "run_times": {"this_property": ["Our DFT code, r²SCAN single point with density of states, 2 runs (12 atoms, 6×6×6 k-mesh, 11×11×11 k-mesh for the density of states): 51 to 54 s each on 16 vCPUs (AMD EPYC).", "Of these, the runs added for the analysis of the shells (methods run: r²SCAN) used 14 vCPU-minutes.", "Of these, the runs added for the analysis of the Fermi level (methods run: r²SCAN) used 14 vCPU-minutes.", "A calculation may also rest on runs that weren't added for it."]}}